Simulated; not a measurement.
{"series": "On surfaces of Al₂O₃ that end in a halide, a metal atom takes 3 HCOO in exchange for the surface's halide", "what_changes": "the face or the site", "about": "These values are gathered from the members' own records, and the series may have further members that aren't given here. A pair of members is compared in the methods that have both. The methods disagree on it if two put it in opposite orders, each by more than any stated margin, and it's otherwise too close to tell if one is within that margin. Signs are counted likewise. A percentage is null where the mean size is within the margin. Agreement between methods doesn't show that they're right.", "quantities": [{"quantity": "the energy to take up the last ligand from its acid, in eV", "methods_and_checks": ["A model of a step in thermal atomic layer etching. Materials and reagents are varied systematically, so this pair needn't be a known or workable etch. Each value is the energy of its equation's right side less the left, so a large positive one is a very unfavourable step. What isn't in square brackets is a gas. Each gas is the one written molecule, though some would condense or form dimers, as those of Al and Ga do strongly. Plane-wave PAW DFT, with no zero-point terms. Learned potentials proposed the structures, r²SCAN+rVV10 converged them, and any other method is a single point on those. RPBE has no dispersion term, so can put a state that dispersion binds, as it does a large adsorbed molecule, far too high. This sort missed our check against the temperatures at which chlorosilanes and TiCl₄ begin to etch fluoride powders, which tests only an order. Over 17 cases, the energy of an atom's whole removal from one flat face in r²SCAN+rVV10 put 28 of 38 like pairs (74%) in the measured order, where the mark was 75% and chance gives 50%. Those cases rest on seven slabs, and no other ligand or sort of surface was tested. With two or more ligands on the atom, one search alone can miss a far lower form. "], "members": [{"member": "amorphous Al₂O₃ with 7.2 F per nm²", "note": "[Al with 2 HCOO] + HCOOH → [Al with 3 HCOO] + HF. With 2 HCOO, the Al atom has moved 2.9 Å from its site. With 3 HCOO, the Al atom has moved 3.0 Å from its site. The whole face can rebuild to a lower form. Its own record lists a doubt.", "r²SCAN+rVV10": 0.13, "HSE06-D3(BJ)": 0.13, "rev-vdW-DF2": 0.32, "ωB97M-V": 0.06}, {"member": "fluorinated α-Al₂O₃(0001), with 10.2 F per nm²", "note": "[Al with 2 HCOO] + HCOOH → [Al with 3 HCOO] + HF. It starts from a rebuilt surface, 0.97 eV below the prepared one in r²SCAN+rVV10, in which the Al atom has moved 5.5 Å and has 3 F and 3 O as neighbours. Its own record lists a doubt.", "r²SCAN+rVV10": 0.28, "HSE06-D3(BJ)": 0.35, "rev-vdW-DF2": 0.39, "RPBE": 0.93, "ωB97M-V": 0.24}, {"member": "fluorinated α-Al₂O₃(0001), with 15.3 F per nm²", "note": "[Al with 2 HCOO] + HCOOH → [Al with 3 HCOO] + HF. With 3 HCOO, the Al atom has moved 1.7 Å from its site, and is already partly removed. Its own record lists a doubt.", "r²SCAN+rVV10": -0.26, "HSE06-D3(BJ)": -0.08, "rev-vdW-DF2": -0.29, "RPBE": 0.17, "ωB97M-V": -0.34}]}, {"quantity": "the energy for the atom to leave with its ligands, in eV", "methods_and_checks": ["A model of a step in thermal atomic layer etching. Materials and reagents are varied systematically, so this pair needn't be a known or workable etch. Each value is the energy of its equation's right side less the left, so a large positive one is a very unfavourable step. What isn't in square brackets is a gas. Each gas is the one written molecule, though some would condense or form dimers, as those of Al and Ga do strongly. Plane-wave PAW DFT, with no zero-point terms. Learned potentials proposed the structures, r²SCAN+rVV10 converged them, and any other method is a single point on those. RPBE has no dispersion term, so can put a state that dispersion binds, as it does a large adsorbed molecule, far too high. This sort missed our check against the temperatures at which chlorosilanes and TiCl₄ begin to etch fluoride powders, which tests only an order. Over 17 cases, the energy of an atom's whole removal from one flat face in r²SCAN+rVV10 put 28 of 38 like pairs (74%) in the measured order, where the mark was 75% and chance gives 50%. Those cases rest on seven slabs, and no other ligand or sort of surface was tested. With two or more ligands on the atom, one search alone can miss a far lower form. "], "members": [{"member": "amorphous Al₂O₃ with 7.2 F per nm²", "note": "[Al with 3 HCOO] → [vacancy] + Al(HCOO)₃. With 3 HCOO, the Al atom has moved 3.0 Å from its site. The whole face can rebuild to a lower form. Its own record lists a doubt.", "r²SCAN+rVV10": 3.74, "HSE06-D3(BJ)": 3.6, "rev-vdW-DF2": 3.13, "ωB97M-V": 3.81}, {"member": "fluorinated α-Al₂O₃(0001), with 10.2 F per nm²", "note": "[Al with 3 HCOO] → [vacancy] + Al(HCOO)₃. It starts from a rebuilt surface, 0.97 eV below the prepared one in r²SCAN+rVV10, in which the Al atom has moved 5.5 Å and has 3 F and 3 O as neighbours. Its own record lists a doubt.", "r²SCAN+rVV10": 5.19, "HSE06-D3(BJ)": 5.12, "rev-vdW-DF2": 4.59, "RPBE": 2.78, "ωB97M-V": 5.17}, {"member": "fluorinated α-Al₂O₃(0001), with 15.3 F per nm²", "note": "[Al with 3 HCOO] → [vacancy] + Al(HCOO)₃. With 3 HCOO, the Al atom has moved 1.7 Å from its site, and is already partly removed. Its own record lists a doubt.", "r²SCAN+rVV10": 3.6, "HSE06-D3(BJ)": 3.36, "rev-vdW-DF2": 3.01, "RPBE": 0.56, "ωB97M-V": 3.68}]}, {"quantity": "the energy of the whole removal from this site, in eV", "methods_and_checks": ["A model of a step in thermal atomic layer etching. Materials and reagents are varied systematically, so this pair needn't be a known or workable etch. Each value is the energy of its equation's right side less the left, so a large positive one is a very unfavourable step. What isn't in square brackets is a gas. Each gas is the one written molecule, though some would condense or form dimers, as those of Al and Ga do strongly. Plane-wave PAW DFT, with no zero-point terms. Learned potentials proposed the structures, r²SCAN+rVV10 converged them, and any other method is a single point on those. RPBE has no dispersion term, so can put a state that dispersion binds, as it does a large adsorbed molecule, far too high. This sort missed our check against the temperatures at which chlorosilanes and TiCl₄ begin to etch fluoride powders, which tests only an order. Over 17 cases, the energy of an atom's whole removal from one flat face in r²SCAN+rVV10 put 28 of 38 like pairs (74%) in the measured order, where the mark was 75% and chance gives 50%. Those cases rest on seven slabs, and no other ligand or sort of surface was tested. With two or more ligands on the atom, one search alone can miss a far lower form. "], "members": [{"member": "amorphous Al₂O₃ with 7.2 F per nm²", "note": "[surface] + 3 HCOOH → [vacancy] + Al(HCOO)₃ + 3 HF. The whole face can rebuild to a lower form. Its own record lists a doubt.", "r²SCAN+rVV10": 3.11, "HSE06-D3(BJ)": 3.06, "rev-vdW-DF2": 2.78, "RPBE": 2.13, "ωB97M-V": 2.97}, {"member": "fluorinated α-Al₂O₃(0001), with 10.2 F per nm²", "note": "[surface] + 3 HCOOH → [vacancy] + Al(HCOO)₃ + 3 HF. It starts from a rebuilt surface, 0.97 eV below the prepared one in r²SCAN+rVV10, in which the Al atom has moved 5.5 Å and has 3 F and 3 O as neighbours. Its own record lists a doubt.", "r²SCAN+rVV10": 4.25, "HSE06-D3(BJ)": 4.13, "rev-vdW-DF2": 3.9, "RPBE": 3.24, "ωB97M-V": 4.12}, {"member": "fluorinated α-Al₂O₃(0001), with 15.3 F per nm²", "note": "[surface] + 3 HCOOH → [vacancy] + Al(HCOO)₃ + 3 HF. Its own record lists a doubt.", "r²SCAN+rVV10": 4.65, "HSE06-D3(BJ)": 4.45, "rev-vdW-DF2": 4.02, "RPBE": 2.83, "ωB97M-V": 4.48}], "agreement": {"margin": 0.03, "all methods but RPBE": {"on_each_member's_sign": {"agree": 3, "disagree": 0}, "on_each_pair's_order": {"agree": 3, "disagree": 0}}, "all methods": {"on_each_member's_sign": {"agree": 3, "disagree": 0}, "on_each_pair's_order": {"agree": 2, "disagree": 1}}, "HSE06-D3(BJ) against r²SCAN+rVV10": {"on_each_member's_sign": {"agree": 3, "disagree": 0}, "on_each_pair's_order": {"agree": 3, "disagree": 0}, "mean_difference": -0.123, "mean_absolute_difference_as_percent_of_the_mean_size": 3.1, "mean_absolute_difference_in_changes_between_members_as_percent_of_their_mean_size": 9.7}, "rev-vdW-DF2 against r²SCAN+rVV10": {"on_each_member's_sign": {"agree": 3, "disagree": 0}, "on_each_pair's_order": {"agree": 3, "disagree": 0}, "mean_difference": -0.437, "mean_absolute_difference_as_percent_of_the_mean_size": 10.9, "mean_absolute_difference_in_changes_between_members_as_percent_of_their_mean_size": 19.5}, "ωB97M-V against r²SCAN+rVV10": {"on_each_member's_sign": {"agree": 3, "disagree": 0}, "on_each_pair's_order": {"agree": 3, "disagree": 0}, "mean_difference": -0.147, "mean_absolute_difference_as_percent_of_the_mean_size": 3.7, "mean_absolute_difference_in_changes_between_members_as_percent_of_their_mean_size": 2.6}, "RPBE against r²SCAN+rVV10": {"on_each_member's_sign": {"agree": 3, "disagree": 0}, "on_each_pair's_order": {"agree": 2, "disagree": 1}, "mean_difference": -1.27, "mean_absolute_difference_as_percent_of_the_mean_size": 31.7, "mean_absolute_difference_in_changes_between_members_as_percent_of_their_mean_size": 54.5}}}]}